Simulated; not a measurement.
{"series": "abstraction by a radical, as the crystal changes (reaction: H(g) + H* → H₂(g); face: (0001)-2×2 with N adatoms; cover of the other sites: H; at a surface N adatom)", "what_changes": "the crystal", "about": "These values are gathered from the members' own records, and the series may have further members that aren't given here. A pair of members is compared in the methods that have both. The methods disagree on it if two put it in opposite orders, each by more than any stated margin, and it's otherwise too close to tell if one is within that margin. Signs are counted likewise. A percentage is null where the mean size is within the margin. Agreement between methods doesn't show that they're right.", "quantities": [{"quantity": "the barrier from the lowest earlier minimum on the surface to the saddle, in eV", "methods_and_checks": ["Plane-wave PAW DFT on slabs in the DFT code, with no zero-point terms. A learned potential proposed the structures, r²SCAN+rVV10 converged them, and any other method is a single point on those. This sort of step missed our check against measurements. Against 3 measured activation energies for an H atom to take hydrogen from silicon or diamond, with zero-point terms added and the lowest of our mechanisms for each, r²SCAN+rVV10 was off by 0.15 eV on average (131% of their mean size), and too low in each. Most of that error is diamond's, as silicon has almost no barrier. RPBE has no dispersion term, so can put a state that dispersion binds, as it does a large adsorbed molecule, far too high. The methods' agreement is therefore also counted without it."], "members": [{"member": "AlN", "r²SCAN+rVV10": 0.48, "HSE06-D3(BJ)": 0.66, "rev-vdW-DF2": 0.35, "RPBE": 0.43}, {"member": "GaN", "r²SCAN+rVV10": 0.31, "HSE06-D3(BJ)": 0.48, "rev-vdW-DF2": 0.18, "RPBE": 0.23}, {"member": "InN", "r²SCAN+rVV10": 0.23, "HSE06-D3(BJ)": 0.36, "rev-vdW-DF2": 0.09, "RPBE": 0.12}]}, {"quantity": "the largest rise on the whole way from the reactants to the products, any desorption included, in eV", "methods_and_checks": ["Plane-wave PAW DFT on slabs in the DFT code, with no zero-point terms. A learned potential proposed the structures, r²SCAN+rVV10 converged them, and any other method is a single point on those. This sort of step missed our check against measurements. Against 3 measured activation energies for an H atom to take hydrogen from silicon or diamond, with zero-point terms added and the lowest of our mechanisms for each, r²SCAN+rVV10 was off by 0.15 eV on average (131% of their mean size), and too low in each. Most of that error is diamond's, as silicon has almost no barrier. RPBE has no dispersion term, so can put a state that dispersion binds, as it does a large adsorbed molecule, far too high. The methods' agreement is therefore also counted without it."], "members": [{"member": "AlN", "r²SCAN+rVV10": 0.48, "HSE06-D3(BJ)": 0.66, "rev-vdW-DF2": 0.37, "RPBE": 0.46}, {"member": "GaN", "r²SCAN+rVV10": 0.31, "HSE06-D3(BJ)": 0.48, "rev-vdW-DF2": 0.18, "RPBE": 0.28, "ωB97M-V": 0.63}, {"member": "InN", "r²SCAN+rVV10": 0.23, "HSE06-D3(BJ)": 0.38, "rev-vdW-DF2": 0.09, "RPBE": 0.17}], "agreement": {"margin": 0.03, "all methods but RPBE": {"on_each_member's_sign": {"agree": 3, "disagree": 0}, "on_each_pair's_order": {"agree": 3, "disagree": 0}}, "all methods": {"on_each_member's_sign": {"agree": 3, "disagree": 0}, "on_each_pair's_order": {"agree": 3, "disagree": 0}}, "HSE06-D3(BJ) against r²SCAN+rVV10": {"on_each_member's_sign": {"agree": 3, "disagree": 0}, "on_each_pair's_order": {"agree": 3, "disagree": 0}, "mean_difference": 0.167, "mean_absolute_difference_as_percent_of_the_mean_size": 49.0, "mean_absolute_difference_in_changes_between_members_as_percent_of_their_mean_size": 12.0}, "rev-vdW-DF2 against r²SCAN+rVV10": {"on_each_member's_sign": {"agree": 3, "disagree": 0}, "on_each_pair's_order": {"agree": 3, "disagree": 0}, "mean_difference": -0.127, "mean_absolute_difference_as_percent_of_the_mean_size": 37.3, "mean_absolute_difference_in_changes_between_members_as_percent_of_their_mean_size": 12.0}, "RPBE against r²SCAN+rVV10": {"on_each_member's_sign": {"agree": 3, "disagree": 0}, "on_each_pair's_order": {"agree": 3, "disagree": 0}, "mean_difference": -0.0367, "mean_absolute_difference_as_percent_of_the_mean_size": 10.8, "mean_absolute_difference_in_changes_between_members_as_percent_of_their_mean_size": 16.0}}}, {"quantity": "the saddle's energy from the gas, in eV", "methods_and_checks": ["Plane-wave PAW DFT on slabs in the DFT code, with no zero-point terms. A learned potential proposed the structures, r²SCAN+rVV10 converged them, and any other method is a single point on those. This sort of step missed our check against measurements. Against 3 measured activation energies for an H atom to take hydrogen from silicon or diamond, with zero-point terms added and the lowest of our mechanisms for each, r²SCAN+rVV10 was off by 0.15 eV on average (131% of their mean size), and too low in each. Most of that error is diamond's, as silicon has almost no barrier. RPBE has no dispersion term, so can put a state that dispersion binds, as it does a large adsorbed molecule, far too high. The methods' agreement is therefore also counted without it."], "members": [{"member": "AlN", "r²SCAN+rVV10": 0.45, "HSE06-D3(BJ)": 0.65, "rev-vdW-DF2": 0.3, "RPBE": 0.46, "ωB97M-V": 0.75}, {"member": "GaN", "r²SCAN+rVV10": 0.27, "HSE06-D3(BJ)": 0.48, "rev-vdW-DF2": 0.12, "RPBE": 0.28, "ωB97M-V": 0.63}, {"member": "InN", "r²SCAN+rVV10": 0.17, "HSE06-D3(BJ)": 0.38, "rev-vdW-DF2": 0.02, "RPBE": 0.17}], "agreement": {"margin": 0.03, "all methods but RPBE": {"on_each_member's_sign": {"agree": 2, "disagree": 0, "too_close_to_tell": 1}, "on_each_pair's_order": {"agree": 3, "disagree": 0}}, "all methods": {"on_each_member's_sign": {"agree": 2, "disagree": 0, "too_close_to_tell": 1}, "on_each_pair's_order": {"agree": 3, "disagree": 0}}, "HSE06-D3(BJ) against r²SCAN+rVV10": {"on_each_member's_sign": {"agree": 3, "disagree": 0}, "on_each_pair's_order": {"agree": 3, "disagree": 0}, "mean_difference": 0.207, "mean_absolute_difference_as_percent_of_the_mean_size": 69.7, "mean_absolute_difference_in_changes_between_members_as_percent_of_their_mean_size": 3.6}, "rev-vdW-DF2 against r²SCAN+rVV10": {"on_each_member's_sign": {"agree": 2, "disagree": 0, "too_close_to_tell": 1}, "on_each_pair's_order": {"agree": 3, "disagree": 0}, "mean_difference": -0.15, "mean_absolute_difference_as_percent_of_the_mean_size": 50.6, "mean_absolute_difference_in_changes_between_members_as_percent_of_their_mean_size": 0.0}, "ωB97M-V against r²SCAN+rVV10": {"on_each_member's_sign": {"agree": 2, "disagree": 0}, "on_each_pair's_order": {"agree": 1, "disagree": 0}, "mean_difference": 0.33, "mean_absolute_difference_as_percent_of_the_mean_size": 91.7, "mean_absolute_difference_in_changes_between_members_as_percent_of_their_mean_size": 33.3}, "RPBE against r²SCAN+rVV10": {"on_each_member's_sign": {"agree": 3, "disagree": 0}, "on_each_pair's_order": {"agree": 3, "disagree": 0}, "mean_difference": 0.00667, "mean_absolute_difference_as_percent_of_the_mean_size": 2.2, "mean_absolute_difference_in_changes_between_members_as_percent_of_their_mean_size": 3.6}}}, {"quantity": "the adsorption energy, in eV", "methods_and_checks": ["Plane-wave PAW DFT on slabs in the DFT code, with no zero-point terms. A learned potential proposed the structures, r²SCAN+rVV10 converged them, and any other method is a single point on those. This sort of step missed our check against measurements. Against 3 measured activation energies for an H atom to take hydrogen from silicon or diamond, with zero-point terms added and the lowest of our mechanisms for each, r²SCAN+rVV10 was off by 0.15 eV on average (131% of their mean size), and too low in each. Most of that error is diamond's, as silicon has almost no barrier. RPBE has no dispersion term, so can put a state that dispersion binds, as it does a large adsorbed molecule, far too high. The methods' agreement is therefore also counted without it."], "members": [{"member": "AlN", "r²SCAN+rVV10": -0.04, "HSE06-D3(BJ)": -0.01, "rev-vdW-DF2": -0.05, "RPBE": 0.03}, {"member": "GaN", "r²SCAN+rVV10": -0.05, "HSE06-D3(BJ)": 0.01, "rev-vdW-DF2": -0.06, "RPBE": 0.05, "ωB97M-V": 0.08}, {"member": "InN", "r²SCAN+rVV10": -0.06, "HSE06-D3(BJ)": 0.02, "rev-vdW-DF2": -0.08, "RPBE": 0.05}], "agreement": {"margin": 0.03, "all methods but RPBE": {"on_each_member's_sign": {"agree": 0, "disagree": 1, "too_close_to_tell": 2}, "on_each_pair's_order": {"agree": 0, "disagree": 0, "too_close_to_tell": 3}}, "all methods": {"on_each_member's_sign": {"agree": 0, "disagree": 2, "too_close_to_tell": 1}, "on_each_pair's_order": {"agree": 0, "disagree": 0, "too_close_to_tell": 3}}, "HSE06-D3(BJ) against r²SCAN+rVV10": {"on_each_member's_sign": {"agree": 0, "disagree": 0, "too_close_to_tell": 3}, "on_each_pair's_order": {"agree": 0, "disagree": 0, "too_close_to_tell": 3}, "mean_difference": 0.0567, "mean_absolute_difference_as_percent_of_the_mean_size": 113.3, "mean_absolute_difference_in_changes_between_members_as_percent_of_their_mean_size": null}, "rev-vdW-DF2 against r²SCAN+rVV10": {"on_each_member's_sign": {"agree": 3, "disagree": 0}, "on_each_pair's_order": {"agree": 0, "disagree": 0, "too_close_to_tell": 3}, "mean_difference": -0.0133, "mean_absolute_difference_as_percent_of_the_mean_size": 26.7, "mean_absolute_difference_in_changes_between_members_as_percent_of_their_mean_size": null}, "RPBE against r²SCAN+rVV10": {"on_each_member's_sign": {"agree": 0, "disagree": 2, "too_close_to_tell": 1}, "on_each_pair's_order": {"agree": 0, "disagree": 0, "too_close_to_tell": 3}, "mean_difference": 0.0933, "mean_absolute_difference_as_percent_of_the_mean_size": 186.7, "mean_absolute_difference_in_changes_between_members_as_percent_of_their_mean_size": null}}}, {"quantity": "the reaction energy, in eV", "methods_and_checks": ["Plane-wave PAW DFT on slabs in the DFT code, with no zero-point terms. A learned potential proposed the structures, r²SCAN+rVV10 converged them, and any other method is a single point on those. This sort of step missed our check against measurements. Against 3 measured activation energies for an H atom to take hydrogen from silicon or diamond, with zero-point terms added and the lowest of our mechanisms for each, r²SCAN+rVV10 was off by 0.15 eV on average (131% of their mean size), and too low in each. Most of that error is diamond's, as silicon has almost no barrier. RPBE has no dispersion term, so can put a state that dispersion binds, as it does a large adsorbed molecule, far too high. The methods' agreement is therefore also counted without it."], "members": [{"member": "AlN", "r²SCAN+rVV10": 0.42, "HSE06-D3(BJ)": 0.65, "rev-vdW-DF2": 0.32, "RPBE": 0.33, "ωB97M-V": 0.63}, {"member": "GaN", "r²SCAN+rVV10": 0.18, "HSE06-D3(BJ)": 0.43, "rev-vdW-DF2": 0.07, "RPBE": 0.08, "ωB97M-V": 0.44}, {"member": "InN", "r²SCAN+rVV10": 0.09, "HSE06-D3(BJ)": 0.33, "rev-vdW-DF2": -0.03, "RPBE": -0.02}], "agreement": {"margin": 0.03, "all methods but RPBE": {"on_each_member's_sign": {"agree": 2, "disagree": 0, "too_close_to_tell": 1}, "on_each_pair's_order": {"agree": 3, "disagree": 0}}, "all methods": {"on_each_member's_sign": {"agree": 2, "disagree": 0, "too_close_to_tell": 1}, "on_each_pair's_order": {"agree": 3, "disagree": 0}}, "HSE06-D3(BJ) against r²SCAN+rVV10": {"on_each_member's_sign": {"agree": 3, "disagree": 0}, "on_each_pair's_order": {"agree": 3, "disagree": 0}, "mean_difference": 0.24, "mean_absolute_difference_as_percent_of_the_mean_size": 104.3, "mean_absolute_difference_in_changes_between_members_as_percent_of_their_mean_size": 6.1}, "rev-vdW-DF2 against r²SCAN+rVV10": {"on_each_member's_sign": {"agree": 2, "disagree": 0, "too_close_to_tell": 1}, "on_each_pair's_order": {"agree": 3, "disagree": 0}, "mean_difference": -0.11, "mean_absolute_difference_as_percent_of_the_mean_size": 47.8, "mean_absolute_difference_in_changes_between_members_as_percent_of_their_mean_size": 6.1}, "ωB97M-V against r²SCAN+rVV10": {"on_each_member's_sign": {"agree": 2, "disagree": 0}, "on_each_pair's_order": {"agree": 1, "disagree": 0}, "mean_difference": 0.235, "mean_absolute_difference_as_percent_of_the_mean_size": 78.3, "mean_absolute_difference_in_changes_between_members_as_percent_of_their_mean_size": 20.8}, "RPBE against r²SCAN+rVV10": {"on_each_member's_sign": {"agree": 2, "disagree": 0, "too_close_to_tell": 1}, "on_each_pair's_order": {"agree": 3, "disagree": 0}, "mean_difference": -0.1, "mean_absolute_difference_as_percent_of_the_mean_size": 43.5, "mean_absolute_difference_in_changes_between_members_as_percent_of_their_mean_size": 6.1}}}]}